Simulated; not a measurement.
{"formula": "La2ScSbO7", "space_group": "Imma", "property": "refractive index and optical absorption", "method": {"name": "r²SCAN by independent particles, moved to HSE06's gap, without excitons, local fields, phonons or spin–orbit coupling", "program": "dft", "known_error": "In our tests on 54 crystals with direct gaps over 1.2 eV, it missed the refractive index measured below the gap by 3% on average, while Abbe numbers were about a quarter too high, and absorption near the edge was often only half the measured."}, "notes": ["If p, d or f levels of Sb form a band edge, spin–orbit coupling mixes them, which can shrink the spread between polarisations. r²SCAN misplaces the f levels of La, so the transitions from or to them are unreliable.", "The remaining notes are on the crystal's structure and ground state.", "The gap in r²SCAN is typically 20 to 30% too narrow, by our tests."], "structure": {"cell": {"a": 7.535, "b": 7.59, "c": 10.664}, "sites": [["La", "4a", 0, 0, 0], ["La", "4c", 0.25, 0.25, 0.25], ["Sc", "4d", 0.25, 0.25, 0.75], ["Sb", "4b", 0, 0, 0.5], ["O", "4e", 0, 0.25, 0.1277], ["O", "4e", 0, 0.25, 0.4323], ["O", "4e", 0, 0.25, 0.8407], ["O", "16j", 0.1926, 0.0371, 0.6239]], "relaxed_in": "r²SCAN", "starting_structure": "a guess, made by putting other elements into another crystal's structure, and relaxing or resizing it with learned potentials"}, "values": {"refractive_index_at_long_wavelengths": 1.99, "electronic_permittivity": 3.94, "refractive_index_at_589_nm": 2.02, "refractive_index_at_589_nm_by_polarisation": {"along a": 2.03, "along b": 2.01, "along c": 2.02}, "birefringence_at_long_wavelengths": 0.014, "birefringence_at_589_nm": 0.016, "abbe_number": 39, "onset_of_direct_absorption_at_1_per_μm_eV": 4.72, "onset_above_band_gap_eV": 0.22, "onset_of_direct_absorption_at_10_per_μm_eV": 5.83, "direct_absorption_at_589_nm_per_μm": 0, "efficiency_of_an_ideal_solar_cell_0.5_μm_thick_by_direct_absorption_percent": 0.0}, "ground_state": {"method": "r²SCAN", "program": "dft", "energy_above_hull_meV_per_atom": 0, "magnetic_order": "none"}, "notes_on_the_results": {"notes": ["Every transition is moved up by 0.98 eV, which makes the least direct gap 4.64 eV, as in HSE06. The band gap in HSE06 is 4.50 eV, and without phonons nothing is absorbed between the two.", "The transition across r²SCAN's least direct gap, at Γ, is allowed: its Kane energy 2|p|²/m is 1.08 eV, as a mean over polarisations (1.9 along a, 1.4 along b and 0.00 along c). That is summed over the 2 transitions within about 0.03 eV of the lowest.", "Some polarisation reaches 1 per μm at 4.68 eV, and at 5.37 eV all of them do, a spread of 0.69 eV. By axis, it is first reached at 4.68 eV along a, 4.69 eV along b and 5.37 eV along c.", "Up to 12 eV, the mean ε₂, smoothed, has peaks of 5.3 at 7.6 eV and 5.9 at 10.3 eV.", "The onsets share the error of HSE06's gap. In our tests on crystals other than halides to which it gave 4 to 6 eV, HSE06 missed 14 measured band gaps by 0.4 eV on average, nearly always too narrow, and 28 edges of absorption by as much, either way."]}, "run_times": {"this_property": ["HSE06 single point with band energies (22 atoms, 16 k-points, bands at 3 k-points): 22 s on 16 vCPUs (AMD EPYC).", "r²SCAN single point with independent-particle optics, 2 runs (22 atoms, 72 k-points): 34 s (1 k-point for the optics, 96 empty bands) and 18 min (124 empty bands) on 4 vCPUs (AMD EPYC).", "Together these used 81 vCPU-minutes."]}}